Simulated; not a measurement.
{"formula": "Cs2RbCeCl6", "space_group": "Fm-3m", "property": "band gap", "method": {"name": "HSE06, without phonons or spin–orbit coupling", "program": "dft", "known_error": "We have no test on such magnets, and in our tests on 44 magnetic insulators of 3d metals HSE06 missed the measured gap by 0.7 eV on average."}, "notes": ["The remaining notes are on the crystal's structure and ground state.", "r²SCAN+U can choose the wrong magnetic order, or give one to a crystal that really has none."], "caution": "The crystal's structure or ground state is in some doubt; see the notes after the results.", "structure": {"cell": {"a": 11.674}, "sites": [["Cs", "8c", 0.25, 0.25, 0.25], ["Rb", "4a", 0, 0, 0], ["Ce", "4b", 0.5, 0.5, 0.5], ["Cl", "24e", 0.265, 0, 0]], "relaxed_in": "r²SCAN+U (U = 1 eV on Ce)", "starting_structure": "a calculated one from the Materials Project"}, "values": {"band_gap_eV": 4.52, "gap_type": "direct", "valence_top_at": "Γ", "conduction_bottom_at": "Γ", "least_direct_gap_eV": 4.52, "sizes_of_the_largest_moments_within_atomic_spheres_μB": {"Ce": 0.98}}, "ground_state": {"method": "r²SCAN+U", "program": "dft", "energy_above_hull_meV_per_atom": 45, "band_gap_eV": 2.17, "magnetic_order": "ferromagnetic", "kind_of_order_is_decided_in_this_method": false}, "notes_on_the_results": {"notes": ["Both edges belong to the majority spin.", "The valence bands are as high at W, to within 0.01 eV.", "The remaining notes are on the crystal's structure and ground state.", "The magnetic order is undecided, since the lowest states are too close to rank with confidence. The spins lie 8.3 Å or more apart and hardly couple, so they would be paramagnetic at all but the lowest temperatures."]}, "run_times": {"this_property": ["HSE06 single point with band energies (10 atoms, 16 k-points, bands at 2 k-points, spin-polarised): 33 s on 16 vCPUs (AMD EPYC)."]}}